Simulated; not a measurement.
{"formula": "K2AgCl3F", "space_group": "Immm", "property": "plasma frequency and Fermi velocity", "method": {"name": "r²SCAN+rVV10", "program": "The DFT code and BoltzTraP2 26.3.1", "known_error": "In our tests on 28 metals, its plasma frequencies missed the measured ones by 13% in the median and were mostly too high, most of all in the magnets Fe and FeSn, at 1.7 and 2.6 times the measured."}, "notes": ["BoltzTraP2 interpolated the bands from 554 irreducible k-points. The sums over the Fermi surface are at 300 K, without spin–orbit coupling. The plasma frequency is Drude's, unscreened. All electrons are taken to have one mean free path λ, which isn't calculated. Correlations that make electrons heavier are left out."], "caution": "Some of these results are doubtful; see the notes after them.", "structure": {"cell": {"a": 4.332, "b": 4.887, "c": 16.011}, "sites": [["K", "4i", 0, 0, 0.3579], ["Ag", "2a", 0, 0, 0], ["Cl", "2d", 0.5, 0, 0.5], ["Cl", "4i", 0, 0, 0.1646], ["F", "2b", 0, 0.5, 0.5]], "relaxed_in": "r²SCAN+rVV10", "starting_structure": "a calculated one from the Alexandria database"}, "values": {"plasma_frequency_eV": 1.92, "rms_fermi_velocity_1e5_m_per_s": 3.33, "resistivity_times_mean_free_path_1e-16_ohm_m2": 51.5, "lowest_plasma_frequency_eV": 0.38, "highest_plasma_frequency_eV": 2.68, "resistivity_times_mean_free_path_along_best_axis_1e-16_ohm_m2": 31.0, "resistivity_times_mean_free_path_along_worst_axis_1e-16_ohm_m2": null}, "ground_state": {"method": "r²SCAN+rVV10", "program": "dft", "energy_above_hull_meV_per_atom": 39, "magnetic_order": "none"}, "notes_on_the_results": {"notes": ["The plasma frequency is 2.68 eV along b, 1.92 along a and 0.38 along c, with a root mean square of 1.92. On their own k-mesh, these sums have 0.31 states per eV and atom at the Fermi level.", "The resistivity times λ is 31.0 × 10⁻¹⁶ Ω m² along b, 39.9 along a and 1100 along c, with a harmonic mean of 51.5. A product of over 999 isn't given as a value, since it is only rough, and the k-mesh's noise can make it far too low.", "The remaining notes are on the crystal's structure and ground state.", "By the formula's charges, there are holes on its Ag or its anions, which r²SCAN+rVV10 may spread too far. So the real crystal may have moments or a gap, as most other salts with such holes do in our calculations."]}, "run_times": {"this_property": ["r²SCAN+rVV10 single point with band energies, 5 runs (7 atoms, 288 k-points): from 5 s (bands at 197 k-points) to 13 s (bands at 320 k-points) on 16 vCPUs, summing to 39 s.", "BoltzTraP2, band interpolation and Boltzmann transport, 3 runs (7 atoms, 2 bands): from 2 s (93 irreducible k-points) to 3 s (554 irreducible k-points) on 4 vCPUs (Intel Xeon), summing to 7 s.", "Together these used 11 vCPU-minutes."]}}